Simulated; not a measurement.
{"material": "amorphous Ge₁₇Se₅₅Te₂₈", "nominal_atomic_percent": {"Ge": 17.0, "Se": 55.0, "Te": 28.0}, "how_its_cells_were_made": "A learned potential (a NEP) cooled 6 melts of about 100 atoms (starting temperature 1200 K) at 0.7 K/ps, under 0.3 GPa, and another, PET-MAD, annealed them. VASP, in r²SCAN+rVV10 without spin, then relaxed each glass's atoms and volume at 0 K. The melts were cooled under a load, which was chosen to bring six trial glasses near their measured densities. So fast a quench leaves more disorder than a real glass has, and the composition may really crystallise or unmix.", "cell": "Number 4 of 6. One cell's values scatter about the glass's.", "atoms_in_the_cell": {"Ge": 17, "Se": 55, "Te": 28}, "structure": {"method": "A learned potential's quench, last relaxed in r²SCAN+rVV10 by our DFT code.", "cubic_cell_side_angstrom": 14.833, "positions_angstrom": {"Ge": [[2.03, 2.53, 2.35], [10.45, 11.83, 12.23], [10.9, 1.55, 3.88], [8.12, 4.94, 13.37], [3.77, 9.21, 0.41], [11.37, 3.9, 12.52], [8.74, 1.45, 13.16], [1.91, 5.94, 9.76], [14.41, 0.23, 8.7], [13.21, 6.27, 14.35], [11.53, 13.02, 8.35], [13.18, 6.51, 10.82], [0.83, 7.39, 1.0], [5.76, 6.93, 13.44], [1.34, 1.54, 5.66], [12.23, 12.1, 0.54], [2.12, 2.63, 8.94]], "Se": [[5.23, 6.44, 5.42], [10.47, 0.07, 5.74], [3.14, 0.44, 2.84], [8.56, 14.07, 13.86], [10.8, 13.11, 2.23], [1.86, 10.9, 5.63], [12.8, 11.23, 9.36], [5.11, 8.51, 11.83], [10.21, 6.13, 5.08], [9.18, 10.62, 13.82], [13.35, 7.47, 1.58], [11.03, 0.57, 1.71], [3.16, 1.43, 7.2], [1.43, 9.58, 0.26], [0.67, 5.76, 14.1], [3.57, 3.66, 0.97], [14.61, 2.3, 1.66], [12.31, 12.98, 13.18], [0.82, 4.49, 8.21], [6.84, 1.93, 11.76], [7.56, 7.38, 9.81], [9.61, 5.11, 11.53], [8.95, 13.41, 11.26], [10.96, 1.58, 12.31], [3.89, 6.85, 8.84], [8.87, 2.78, 4.28], [13.38, 4.16, 11.26], [3.12, 12.05, 11.44], [8.48, 6.53, 7.74], [8.51, 3.12, 0.03], [12.59, 3.23, 4.06], [11.13, 10.15, 10.65], [8.3, 8.68, 3.78], [11.72, 6.82, 8.99], [7.96, 12.67, 1.82], [14.27, 12.55, 1.58], [2.15, 6.69, 2.84], [7.9, 7.02, 14.51], [3.99, 3.4, 10.15], [1.68, 3.57, 4.47], [11.96, 13.05, 5.99], [9.24, 12.74, 8.72], [12.36, 7.73, 12.69], [0.86, 1.25, 10.42], [12.18, 0.18, 9.49], [5.93, 4.79, 12.48], [2.59, 4.62, 11.62], [14.08, 1.57, 6.78], [4.83, 13.14, 5.7], [0.46, 12.87, 8.29], [0.43, 7.65, 10.42], [1.3, 14.5, 4.28], [4.74, 9.89, 2.46], [11.74, 4.47, 14.81], [4.1, 6.87, 0.28]], "Te": [[0.41, 6.95, 4.78], [7.09, 4.52, 7.23], [0.66, 12.38, 10.82], [5.37, 10.43, 13.56], [13.26, 8.09, 7.21], [6.49, 6.96, 3.28], [5.21, 10.72, 8.95], [5.62, 13.14, 0.55], [3.2, 0.85, 13.29], [4.18, 13.23, 8.13], [7.01, 1.18, 3.69], [11.05, 8.56, 5.67], [7.25, 14.09, 5.71], [4.68, 14.16, 11.58], [14.7, 9.62, 4.65], [1.01, 13.65, 14.66], [6.63, 9.79, 6.83], [8.32, 9.74, 9.3], [4.92, 1.43, 0.63], [8.91, 2.62, 8.19], [14.58, 1.23, 14.21], [2.64, 8.89, 7.8], [11.78, 4.47, 6.16], [7.11, 1.01, 9.38], [11.07, 9.76, 0.48], [3.89, 8.8, 5.37], [7.66, 11.38, 3.95], [3.71, 12.25, 2.37]]}}, "density": {"method": "The volume that VASP's r²SCAN+rVV10 gave after the learned potential's quench.", "known_error": "It was about 4% under the measured density in 32 chalcogenide glasses and films.", "g_per_cm3": 4.66}, "thermal_conductivity": {"method": "Calculated by the harmonic theory of Allen and Feldman, in r²SCAN+rVV10 without spin, by our plane-wave PAW DFT code. That relaxed the cell's atoms again at its volume, to 0.003 eV/Å, and found its force constants by perturbation theory, at 300 eV and Γ. They were interpolated to 4×4×4 wavevectors, with the long-ranged forces of the Born charges. A mode's diffusivity sums its couplings to the others by the heat flux, and we gave that sum's delta function a Gaussian's standard deviation of 0.34 meV, which is four spacings of the lower half of the modes. The modes have Bose–Einstein statistics, and the structure is frozen at every temperature. Anharmonicity, the long free paths of sound waves, any electrons' heat and a film's interfaces are left out.", "known_error": "It usually reads low, and it failed its check on changes. For about 35 chalcogenide glasses and films at room temperature, it gave a median of about 0.75 of the measured value, and 0.6 to 1.15 for eight in ten. Most bulk selenides read about 0.7, as did Ge₂Sb₂Te₅, the best-measured film, while one laboratory's films and two Te-rich glasses mostly read high. It followed the changes among bulk Ge–Ga–Se glasses, but among like tellurides it did worse than assuming none. Other temperatures are unchecked, and many such glasses soften or crystallise below 600 K.", "at_300_k_w_per_m_k": 0.129, "along_x_y_and_z_at_300_k_w_per_m_k": [0.128, 0.131, 0.126], "by_temperature_w_per_m_k": {"100 K": 0.118, "150 K": 0.124, "200 K": 0.127, "250 K": 0.128, "300 K": 0.129, "400 K": 0.129, "500 K": 0.13, "600 K": 0.13}}, "dielectric_response": {"method": "Perturbation theory in r²SCAN+rVV10 by our DFT code, on one shifted k-point, with the ions' part from the harmonic modes at Γ. One soft mode can dominate that part in a cell.", "known_error": "These weren't checked against measurements, and defect levels in a quenched cell's gap can inflate them. In 99 chalcogenide cells the electronic constant was a median 6% above that of a method in VASP, and the static one 9%. In this cell, the program warned that the k-points may be too few for this response.", "electronic_dielectric_constant": 9.01, "static_dielectric_constant": 15.2, "mean_born_charges_e": {"Ge": 2.58, "Se": -1.13, "Te": 0.65}}, "run_times": ["r²SCAN+rVV10 relaxation, perturbation theory with a field and Allen–Feldman sums in our DFT code (100 atoms): 3,068 s on 16 vCPUs (AMD EPYC)."]}